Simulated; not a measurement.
{"formula": "SrZnSi", "space_group": "P6_3/mmc", "property": "Seebeck coefficient against doping and temperature", "of": {"carriers": "holes"}, "method": {"name": "Boltzmann equation at a constant relaxation time, on r²SCAN's bands with spin–orbit coupling", "program": "The DFT code and BoltzTraP2 26.3.1", "known_error": "In our tests on six undoped semimetals at 300 K, it had the wrong sign in four, and missed the measured coefficients by 9 to 177 μV/K. In later tests with the DFT code on ScAs and WSi₂, whose bands overlap by over 1 eV, it had the right signs, and missed their small coefficients by up to 7 μV/K. Our only test on a doped crystal whose bands overlap by over 0.1 eV in r²SCAN was Cu₃SbSe₄, which is really a semiconductor, and there it missed measured coefficients by up to 340 μV/K. Our checks add no k-points between the lines that a note describes, so a value can occasionally be off by several times what they show, above all where many bands cross near an edge, as in a supercell."}, "notes": ["Each mass is that of one parabolic band with as many holes and the same conductivity or Seebeck coefficient. Those are of the holes alone, and count the undoped crystal's own among them.", "The values without an axis are for grains of all orientations side by side.", "While one sign of carrier conducts, the coefficient depends on how the relaxation time changes with energy, and not on its length. The second set of values has scattering in proportion to the density of states, which in doped crystals missed measurements by more, nearly always falling short, and sometimes had the wrong sign. Among undoped semimetals it had the measured sign in CoSi, NbP, NbAs, TaAs and ScAs, but on r²SCAN's bands not in Fe₂VAl.", "Doping only moves the Fermi level in the static crystal's bands, which is crude at 10²¹ per cm³. Phonon drag and polarons are left out, and whether the crystal can be so doped or so heated isn't calculated."], "caution": "Some of these results are doubtful; see the notes after them.", "structure": {"cell": {"a": 4.274, "c": 9.037}, "sites": [["Sr", "2a", 0, 0, 0], ["Zn", "2c", "1/3", "2/3", 0.25], ["Si", "2d", "1/3", "2/3", 0.75]], "relaxed_in": "r²SCAN", "starting_structure": "a calculated one from the Materials Project"}, "values": {"net_doping_per_cm3": [1e+18, 1e+19, 1e+20, 1e+21], "seebeck_coefficient_microvolt_per_K": {"300 K": [-8, -8, -7, 14], "600 K": [-10, -9, -7, 25], "900 K": [-7, -7, -3, 33]}, "seebeck_coefficient_with_scattering_by_density_of_states_microvolt_per_K": {"300 K": [17, 18, 22, -2], "600 K": [44, 44, 46, 12], "900 K": [50, 50, 50, 24]}, "seebeck_coefficient_by_axis_microvolt_per_K": {"a": {"300 K": [-4, -4, -3, 15], "600 K": [-2, -2, 0, 28], "900 K": [4, 4, 7, 38]}, "c": {"300 K": [-46, -46, -46, -1], "600 K": [-80, -80, -78, -24], "900 K": [-108, -108, -107, -62]}}, "conductivity_over_relaxation_time_1e18_per_ohm_m_s": {"300 K": [63, 63, 62, 72], "600 K": [65, 65, 65, 74], "900 K": [70, 70, 70, 78]}, "conductivity_over_relaxation_time_by_axis_1e18_per_ohm_m_s": {"a": {"300 K": [86, 86, 85, 100], "600 K": [89, 89, 88, 110], "900 K": [94, 94, 94, 110]}, "c": {"300 K": [17, 17, 16, 10], "600 K": [19, 19, 17, 11], "900 K": [21, 21, 20, 12]}}, "undoped_seebeck_coefficient_microvolt_per_K": {"300 K": -8, "600 K": -10, "900 K": -7}, "undoped_seebeck_coefficient_with_scattering_by_density_of_states_microvolt_per_K": {"300 K": 17, "600 K": 44, "900 K": 50}, "undoped_seebeck_coefficient_by_axis_microvolt_per_K": {"a": {"300 K": -4, "600 K": -2, "900 K": 4}, "c": {"300 K": -46, "600 K": -80, "900 K": -108}}, "undoped_conductivity_over_relaxation_time_1e18_per_ohm_m_s": {"300 K": 63, "600 K": 65, "900 K": 70}, "undoped_conductivity_over_relaxation_time_by_axis_1e18_per_ohm_m_s": {"a": {"300 K": 86, "600 K": 89, "900 K": 94}, "c": {"300 K": 17, "600 K": 19, "900 K": 21}}, "undoped_carriers_of_each_sign_per_cm3": {"300 K": 4.6e+20, "600 K": 5e+20, "900 K": 5.8e+20}, "fermi_level_below_the_valence_band_top_eV": {"300 K": [0.47, 0.48, 0.49, 0.67], "600 K": [0.48, 0.49, 0.5, 0.66], "900 K": [0.5, 0.5, 0.51, 0.67]}, "conductivity_mass_in_electron_masses": {"300 K": [0.3, 0.3, 0.3, 0.39], "600 K": [0.31, 0.31, 0.32, 0.4], "900 K": [0.34, 0.34, 0.34, 0.42]}, "seebeck_mass_in_electron_masses": {"300 K": [0.48, 0.48, 0.48, 0.51], "600 K": [0.48, 0.48, 0.49, 0.57], "900 K": [0.52, 0.52, 0.52, 0.63]}, "highest_power_factor_over_relaxation_time_1e10_W_per_m_K2_s": {"300 K": 1.5, "600 K": 4.8, "900 K": 8.6}, "doping_at_that_power_factor_per_cm3": {"300 K": 1e+21, "600 K": 1e+21, "900 K": 1e+21}, "seebeck_coefficient_at_that_power_factor_microvolt_per_K": {"300 K": 14, "600 K": 25, "900 K": 33}, "overlap_of_these_bands_eV": 0.59}, "ground_state": {"method": "r²SCAN", "program": "dft", "energy_above_hull_meV_per_atom": 0, "magnetic_order": "none"}, "notes_on_the_results": {"notes": ["The undoped crystal's own electrons and holes change the coefficient by 10 μV/K or more up to 10²⁰ per cm³ at 300 K, up to 10²⁰ at 600 K and up to 10²¹ at 900 K, and the second set's often at heavier doping and lower temperature too. Those values, of which some even have their sign reversed, hang on the overlap, and on giving electrons and holes the same relaxation time. r²SCAN can close a real gap. HSE06 gives these bands no gap.", "The bands have an overlap of 0.59 eV, against an overlap of 0.57 eV without spin–orbit coupling. A narrow gap or an overlap can change much with the method, and these results with it.", "Within 0.3 eV of their top, the valence bands have maxima at Γ (one valley) and at Γ (one valley, 0.04 eV lower).", "The sums count the calculated bands' states within 1.2 eV of the band edges, with BoltzTraP2's limit on the Fermi function's argument (fd._FD_XMAX) set to 60. For the second set, our script finds the mean squared velocity at each energy in bins of 0.005 meV, on up to eight randomly shifted k-meshes.", "BoltzTraP2 interpolated the bands from 2,843 k-points that symmetry leaves distinct, and misses further points near the edges by about 3 meV. The crystal's lattice planes lie up to 9.0 Å apart, so each k-point near a band edge was put on a line of 16 across the zone, at right angles to those planes. As a check, the sums were repeated with lines of half as many, and with a Fourier series that is smoother from one line to the next, and on a coarser mesh of the interpolated bands, each time with other random shifts. That changes the given tables of Seebeck coefficients and conductivities by 4% or less, with a coefficient's size taken as at least 86 μV/K and at most 500.", "If the real crystal has a gap, even HSE06 may leave it too narrow or closed, since the structure was relaxed without one, which can move the bonds that set it.", "The undoped values hang on the overlap, and the coefficient above all on the assumption that electrons and holes have the same relaxation time. At 300, 600 and 900 K the two sets disagree even in its sign, so the bands alone don't settle it.", "The highest power factor is sought among the dopings of 10¹⁷ to 10²¹ per cm³ that give the coefficient the carriers' own sign, and leave the Fermi level within 0.5 eV of the overlap. At 300, 600 and 900 K it is still rising at one of those limits. At 300, 600 and 900 K its coefficient is under 100 μV/K in size, so the carriers' own conduction of heat would leave a poor thermoelectric.", "The remaining notes are on the crystal's structure and ground state.", "Learned potentials relaxed some other structures of this formula and put them higher, and DFT didn't calculate them, so one may still be lower."]}, "run_times": {"this_property": ["r²SCAN+SOC single point with band energies, 4 runs (6 atoms, 500 k-points): from 10 s (bands at 36 k-points) to 23 s (bands at 244 k-points) on 16 vCPUs (AMD EPYC), summing to 75 s.", "r²SCAN+SOC single point with band energies, 9 runs (6 atoms, 500 k-points): from 71 s (bands at 244 k-points) to 4.5 min (bands at 245 k-points) on 4 vCPUs (Intel Xeon), summing to 22 min.", "BoltzTraP2, band interpolation and Boltzmann transport, 4 runs (6 atoms, 9 bands): from 88 s to 3.7 min (both of those: 2,843 irreducible k-points) on 4 vCPUs, summing to 10 min.", "BoltzTraP2, band interpolation and search for valleys (6 atoms, 9 bands, 650 irreducible k-points): 24 s on 4 vCPUs (AMD EPYC).", "Together these used 2.5 vCPU-hours."]}}